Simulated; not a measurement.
{"formula": "SrZn4", "space_group": "Cmcm", "property": "optical response and colour of a metal", "method": {"name": "r²SCAN", "program": "dft", "known_error": "In our tests on 21 metals, its reflectance near 633 nm missed the measured one by 4 percentage points in the median, but by 19 to 28 in copper, TiN and AuAl₂, and in an earlier test by 38 in VN."}, "notes": ["The spectrum is that of independent particles, without local fields or spin–orbit coupling. The free electrons' damping isn't calculated, but taken as 0.1 eV. The transitions between bands are smeared by 0.1 eV, and their lifetimes, which would smooth peaks and dips, are left out.", "A reflectance is a flat surface's at normal incidence, and the colour is that of its mirror reflection in daylight. They and ε are means over polarisations. The film is free-standing and has that mean ε, and the sunlight is AM1.5G. The sphere is far smaller than the wavelength, and a value for a range is a mean over photon energy. The dip is the lowest clear local minimum from 390 to 750 nm, and its place is only rough.", "The lowest plasmon is taken as the first energy at which ε₁ rises through zero with an ε₂ under 2, or under 5 if that zero is sharp. The strongest peak of energy loss can lie far higher. Over 8 eV ε₁ often grazes zero, so the plasmon can be many eV wide, and another zero could have counted. Its energy hasn't been tested against measurement."], "structure": {"cell": {"a": 6.24, "b": 10.425, "c": 6.161}, "sites": [["Sr", "4c", 0, 0.2394, 0.25], ["Zn", "4c", 0, 0.643, 0.25], ["Zn", "4c", 0, 0.8907, 0.25], ["Zn", "8e", 0.278, 0, 0]], "relaxed_in": "r²SCAN", "starting_structure": "a calculated one, made by putting other elements into a structure from the Materials Project or the Crystallography Open Database and relaxing it with the learned potential PET-OMat"}, "values": {"unscreened_plasma_energy_of_free_electrons_eV": 5.18, "least_unscreened_plasma_energy_over_polarisations_eV": 4.77, "polarisation_of_plasmon_and_onset": "along c", "lowest_plasmon_eV": 10.83, "interband_onset_eV": null, "reflectance_percent": {"450 nm": 69, "550 nm": 71, "633 nm": 70, "650 nm": 72}, "permittivity_at_633_nm": {"ε1": -13, "ε2": 15}, "dip_in_reflectance": {"wavelength_nm": 600, "reflectance_percent": 68}, "interband_ε2": {"0.5 eV": 73, "0.75 eV": 43, "1 eV": 34, "1.25 eV": 31, "1.5 eV": 26, "2 eV": 15, "3 eV": 5.6, "5 eV": 4.0}, "plasmonic_quality_−ε1/ε2_at_633_nm": 0.88, "colour_CIELAB": {"L*": 87, "a*": -2, "b*": 1, "C*": 3}, "sunlight_absorbed_by_an_opaque_piece_percent": 27, "daylight_through_a_10_nm_film_percent": 26, "width_of_hyperbolic_range_eV": 0.0, "absorption_of_a_small_sphere_in_water_um2_per_um3": {"400 to 700 nm": 22, "700 to 1350 nm": 3.8}, "mean_interband_ε2_from_800_to_2500_nm": 37}, "ground_state": {"method": "r²SCAN", "program": "dft", "energy_above_hull_meV_per_atom": 17, "magnetic_order": "none"}, "notes_on_the_results": {"notes": ["The free electrons' plasma energy is 5.18 eV (5.1 along a, 4.8 along b and 5.6 along c). The plasmon is given for light polarised along c, where the crystal conducts best. With the transitions between bands, the lowest plasmon lies at 10.83 eV, where that polarisation's ε₁ rises through zero and ε₂, with the free electrons' part, is 0.58.", "Up to 8 eV, the mean ε₂ of the transitions between bands has a local peak of 6.8 at 4.0 eV. For light polarised along c, the ε₂ of the transitions between bands is already over 1 at 0.3 eV, the lowest energy that is looked at, so no onset is given. A clear window, in which it stays under 1 just above the plasmon, is looked for only where the plasmon lies under 5 eV.", "At 633 nm, depending on the polarisation, it reflects 70% along a, 72% along b and 69% along c, a contrast of 3 points.", "The absorption of a small sphere of it in water has no strong, clear peak between 0.5 and 5 eV, but rises to 135 μm² per μm³ by 5 eV. The sphere's plasmon needs ε₁ near −3.5 and a small ε₂.", "From 3.64 eV to 3.97 eV, ε₁ is negative for one polarisation and positive for another. But to count as hyperbolic it has to be larger in size than ε₂ in both, and no such range is 0.05 eV wide. Within that stretch it comes nearest at 3.76 eV, where ε is −3.9 + 6.0i along a, 0.37 + 6.8i along b and −4.2 + 6.6i along c."]}, "run_times": {"this_property": ["r²SCAN single point with independent-particle optics (10 atoms, 300 k-points, 68 empty bands, k·p interpolation between the k-points): 32 min on 4 vCPUs (AMD EPYC)."]}}